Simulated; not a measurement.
{"property": "capture of carriers at a defect's level", "host": "germanium", "formula": "Ge", "space_group": "Fd-3m", "defect": "Al on a site of Ge next to In on a site of Ge", "symbol": "Al_Ge–In_Ge", "level": "(-1/-2)", "series": ["Capture at the levels of Al_Ge–In_Ge in germanium", "Capture at the (-1/-2) level of Al_Ge in germanium, alone and with a neighbouring defect", "Capture at the (-1/-2) level of In_Ge in germanium, alone and with a neighbouring defect"], "method": "Every value is calculated by DFT, and not measured, in our plane-wave PAW DFT code. Each is under its method's name: the screened hybrid HSE06; DD-r²SCAN, which is r²SCAN with a share of 1/ε∞ = 0.065 of unscreened exact exchange; the middle-range hybrid HISS; or plain r²SCAN, whose gap is too narrow. The cell has 216 sites, on the measured lattice (at 298 K, doi:10.1107/S0021889875010965), with a shifted 2×2×2 k-mesh and smooth cutoffs centred on 360 eV (HSE06 and HISS) and 390 eV (DD-r²SCAN and r²SCAN). The defect's runs and the band edges take large frozen cores for Ge. Each charge's start came from a search of many sites, shapes and spins in r²SCAN and HSE06, on an earlier build. HSE06 relaxed those starts. To find two states that a downhill path joins, one charge's structure is then given the other charge and relaxed. Each method relaxed both states at those spins, and followed each along the line through the minima, with closed shells kept unpolarised. Lower electronic states were searched for at both minima's structures, and not at the other points. The points take a looser SCF tolerance than the default, which moved a test's energy by under 0.2 meV. Where the carrier leaves its orbital on the defect, the difference of the two curves is extended as a straight line. Levels have Kumagai and Oba's correction (Phys. Rev. B 89, 195205), and count from that method's own band edges. Cross-sections follow Alkauskas, Yan and Van de Walle (Phys. Rev. B 90, 075202), on each method's anharmonic curves. All take HSE06's electron–phonon coupling with the bands within 26 meV of the edge, uncorrected for the cell's charge, and a point charge's Sommerfeld factor at HSE06's harmonic mean mass. That analysis is by our own code. There is no spin–orbit coupling, dispersion term, vibrational entropy or narrowing of the gap by vibrations.", "lab_check": {"result": "This kind missed most of the marks that were set before it was compared with measurements. Only its levels passed. The figures are HSE06's, mostly for Si, Ge and GaN, and no gate oxide or silicon nitride was checked.", "levels": "Passed in HSE06 and DD-r²SCAN, and missed in the other two. 55 of 57 were found, and missed by 0.13 eV on average (10% of the gap), and by up to 0.67. DD-r²SCAN's missed by 0.13, HISS's by 0.18 and r²SCAN's by 0.28. Differences within a host missed by 0.14 eV, which is 90% of their mean size, though those over 0.2 eV had the right sign in 93% of pairs. The only three in oxides (Ga₂O₃ and ZnO) were all about 0.4 eV too shallow (34 to 71% of their depth). HSE06's gaps of GaN and AlN are 8% too narrow, and the other hybrids' 5 to 16% too wide. Oxides' gaps may be further off.", "relaxation_energies": "Missed. 20 were too large by 0.17 eV on average (53% of the measured mean), as an offset and not a factor, and the other hybrids' were larger still. In GaN about 0.07 eV of that comes from how the measured ones are defined. Changes within a host were good to 28%, and those over 0.1 eV had the right sign in 96% of pairs. Ten phonon energies were 37% too low, largely as they leave out the ions beyond the cell.", "light": "Missed. All 16 energies were too low, by 0.45 eV on average (17%; DD-r²SCAN's missed by 12% and HISS's by 11%) and by up to 1.3 in ZnO, though changes over 0.2 eV within a host all had the right sign. Ten widths in GaN were within 11% on average, but their order was unreliable.", "cross_sections": "Missed badly. 30 of 44 got a value. The 16 that release under three times their relaxation energy were off by a median factor of 10, and by up to 10⁵. The other 14 were off by a median factor of about 6,000, and by up to 10¹⁰ or more, nearly all too low, as were all 7 at attractive centres.", "barriers": "Missed. The cross-sections' own had a value for only 11, which missed by 0.02 eV on average, or as much as their size. Of the 16 classical barriers on the curves, 8 were under 0.1 eV, and the rest were 0.12 to 2.3 eV. So a high barrier or a small cross-section here doesn't show that the real capture is slow."}, "known_error": "A random sample, of 69 levels of 25 defects, was repeated in HSE06 in a cell about twice as large, at one k-point. In gaps over 2 eV the levels moved by 0.3% of the gap on average, the relaxation energies by 1.5% of their mean and the barriers by 5% of theirs. In narrower gaps those were 1.3%, 7% and 27%, the last mostly in a few cases. Cross-sections typically moved under twofold, but at worst by over 10⁵ (in Ge). By the later, fuller set of those repeats, about one in nine distances between the minima, and one in seven Huang–Rhys factors, moved by 10% or more. Searching 26 crossings in all coordinates changed their barriers by about 20% of their mean, and lowered 5 by over 0.1 eV. In a small cell, VASP's HSE06 repeated 172 sums of the two relaxation energies to 0.3% of their mean in the wider gaps, and to 0.5% in the narrower. In one more it ended in another electronic state, and was 55% higher. A barrier that rests on an extended curve is rough. Searching 61 defects again, with three times the random moves, found a lower state at 7 of their 183 stable charges (4%).", "definitions": "Q is the mass-weighted distance along the straight line from the higher charge's minimum (x = 0) to the lower's (x = 1). A charge's relaxation energy is its energy at the other's structure above its own minimum. Its phonon energy is from the cell's curvature along Q about that minimum, and its Huang–Rhys factor counts the phonons in its relaxation. A barrier on the curves is the least classical energy at which the two states meet, with the carrier at its band's edge. Tunnelling or a crossing off the line can make a real activation energy far lower, and a repulsive centre's field adds to it. Marcus's is (released − λ)²/4λ, for the mean relaxation energy λ, where the two are within twofold. A capture is inverted if it releases more than the final charge's relaxation energy. Light's energies are vertical ones, between the level and that band's edge. They're given where they lie in the gap and both charges keep the carrier on the defect, and don't show that it glows. A width is at half height, for a Gaussian. It takes one vibration along the line for all those in the cell, and so is narrower than they would give wherever soft and stiff ones both take part. A cross-section is for direct capture by many phonons alone, into one final structure, and is the coefficient over √(3kT/m), with the density-of-states mass. It leaves out capture through excited or hydrogen-like states, other vibrations, Auger capture and light, so a real one can be far larger. The carrier is taken to be in its band, though many oxides trap holes by themselves. A host's atom between the sites, with an empty site beside it, has sometimes just swung aside by about 1 Å, with its bonds whole. A small v is a vacancy.", "notes_with_values_in_HSE06_unless_they_name_another_method": ["Some of these results are doubtful; see the notes after them."], "band_gap_eV": {"HSE06": 0.79, "DD-r²SCAN": 0.7, "HISS": 1.06, "r²SCAN": 0.45}, "level_above_valence_band_eV": {"HSE06": 0.44, "DD-r²SCAN": 0.41, "HISS": 0.6, "r²SCAN": 0.3}, "distance_between_the_minima_u½Å": {"HSE06": 2.34, "DD-r²SCAN": 2.2, "HISS": 2.32, "r²SCAN": 2.06}, "longest_move_of_an_atom_Å": {"HSE06": 0.11, "DD-r²SCAN": 0.1, "HISS": 0.12, "r²SCAN": 0.09}, "states": [{"charge": -1, "net_spin_μB": 1, "structure_in_HSE06": "One In lies on a 4-fold site of Ge, with 3 Ge at 2.55 Å and 1 Al at 2.69 Å. One Al lies on a 4-fold site of Ge, with 3 Ge at 2.43 Å and 1 In at 2.69 Å. Those two atoms are 2.69 Å apart.", "relaxation_energy_eV": {"HSE06": 0.14, "DD-r²SCAN": 0.11, "HISS": 0.17, "r²SCAN": 0.06}, "phonon_energy_meV": {"HSE06": 14, "DD-r²SCAN": 14, "HISS": 16, "r²SCAN": 14}, "Huang_Rhys_factor": {"HSE06": 9.6, "DD-r²SCAN": 7.9, "HISS": 11.0, "r²SCAN": 4.3}}, {"charge": -2, "net_spin_μB": 0, "structure_in_HSE06": "One In lies on a 4-fold site of Ge, with 1 Al at 2.53 Å and 3 Ge at 2.55 Å. One Al lies on a 4-fold site of Ge, with 3 Ge at 2.42 to 2.43 Å and 1 In at 2.53 Å. Those two atoms are 2.54 Å apart.", "relaxation_energy_eV": {"HSE06": 0.16, "DD-r²SCAN": 0.15, "HISS": 0.2, "r²SCAN": 0.12}, "phonon_energy_meV": {"HSE06": 17, "DD-r²SCAN": 17, "HISS": 19, "r²SCAN": 16}, "Huang_Rhys_factor": {"HSE06": 9.8, "DD-r²SCAN": 8.9, "HISS": 11.0, "r²SCAN": 7.7}}], "electron_capture": {"reaction": "Al_Ge–In_Ge(-1) + e⁻ → Al_Ge–In_Ge(-2)", "centre": "repulsive", "energy_released_eV": {"HSE06": 0.35, "DD-r²SCAN": 0.29, "HISS": 0.47, "r²SCAN": 0.15}, "barrier_on_the_curves_eV": {"HSE06": 0.05, "DD-r²SCAN": 0.03, "HISS": 0.08, "r²SCAN": 0.0}, "Marcus's_barrier_eV": {"HSE06": 0.07, "DD-r²SCAN": 0.05, "HISS": 0.1}, "emitted_light_eV": {"HSE06": 0.19, "DD-r²SCAN": 0.14, "HISS": 0.26}, "its_width_at_0_K_eV": {"HSE06": 0.12, "HISS": 0.14}, "absorbed_light_that_frees_the_carrier_eV": {"HSE06": 0.49, "DD-r²SCAN": 0.4, "HISS": 0.64, "r²SCAN": 0.21}, "direct_multiphonon_cross_section_at_300_K_cm²": {"HSE06": 2e-17, "DD-r²SCAN": 3.1e-17, "HISS": 6.4e-18, "r²SCAN": 4.2e-17}, "its_range_among_the_hybrids_in_decades": 0.7, "in_HSE06": {"coupling_eV_per_u½Å": 0.0026, "coupling_taken_at": "Al_Ge–In_Ge(-2)", "Sommerfeld_factor_at_300_K": 0.17, "coefficient_at_300_K_cm³_per_s": 5e-10, "cross_section_cm²": {"150 K": 4.8e-18, "450 K": 3.2e-17}, "its_activation_energy_near_300_K_eV": 0.04}}, "hole_capture": {"reaction": "Al_Ge–In_Ge(-2) + h⁺ → Al_Ge–In_Ge(-1)", "centre": "attractive", "energy_released_eV": {"HSE06": 0.44, "DD-r²SCAN": 0.41, "HISS": 0.6, "r²SCAN": 0.3}, "barrier_rests_on_an_extended_curve_in": "HSE06, DD-r²SCAN, HISS and r²SCAN", "barrier_on_the_curves_eV": {"HSE06": 0.24, "DD-r²SCAN": "0.2 to 0.7, by where the extension begins", "HISS": 0.37}, "Marcus's_barrier_eV": {"HSE06": 0.14, "DD-r²SCAN": 0.15, "HISS": 0.22}, "emitted_light_eV": {"HSE06": 0.3, "DD-r²SCAN": 0.3, "HISS": 0.42, "r²SCAN": 0.24}, "its_width_at_0_K_eV": {"HSE06": 0.1, "HISS": 0.12, "r²SCAN": 0.05}, "absorbed_light_that_frees_the_carrier_eV": {"HSE06": 0.61, "DD-r²SCAN": 0.56, "HISS": 0.8, "r²SCAN": 0.42}, "doubts_on_the_cross_section": "In HSE06 the capture releases over three times its relaxation energy, where one vibration gives far too little, and other routes usually take over. An attractive centre often captures much faster through its hydrogen-like states.", "direct_multiphonon_cross_section_at_300_K_cm²": {"HSE06": 5.6e-16, "HISS": 2.2e-17}, "its_range_among_the_hybrids_in_decades": 1.4, "in_HSE06": {"coupling_eV_per_u½Å": 0.028, "coupling_taken_at": "Al_Ge–In_Ge(-1)", "Sommerfeld_factor_at_300_K": 5.9, "coefficient_at_300_K_cm³_per_s": 1.1e-08, "cross_section_cm²": {"150 K": 3e-17, "450 K": 2.6e-15}, "its_activation_energy_near_300_K_eV": 0.11}}, "agreement_between_methods": {"the_level_lies": {"in the gap's upper half": "HSE06, DD-r²SCAN, HISS and r²SCAN"}, "the_lower_barrier_on_the_curves_is": {"the electron's": "HSE06, HISS and r²SCAN"}, "the_electron's_capture_is": {"inverted": "HSE06, DD-r²SCAN, HISS and r²SCAN"}, "the_hole's_capture_is": {"inverted": "HSE06, DD-r²SCAN, HISS and r²SCAN"}, "range_of_λ_among_the_hybrids_as_percent_of_its_mean": 36}, "atoms_in_HSE06": {"orbital_that_takes_the_carrier": "By Löwdin's projections at x = 0.5 and one k-point, which can make like atoms differ, it has 20% on In1 (mostly p) and 19% on Al1 (mostly p), and 14% on the half of the atoms that is furthest from the defect.", "bonds_and_near_distances_that_change_most_Å_from_-1_to_-2": ["In1–Al1 2.690 → 2.535", "Ge2–Ge8 2.452 → 2.429", "Ge1–Ge9 2.452 → 2.429", "Ge7–Ge3 2.452 → 2.429", "Ge10–Ge5 2.445 → 2.422", "Ge11–Ge6 2.444 → 2.422"], "columns": "atom | place at x = 0, in Å from the defect's middle | move to x = 1, in Å | moments at x = 0 and 1, in μB", "nearest_atoms": ["In1 | -0.78 -0.78 -0.78 | 0.06 0.06 0.06 | 0.23 0.00", "Al1 | 0.78 0.78 0.78 | -0.03 -0.03 -0.03 | 0.19 0.00", "Ge1 | -0.79 2.09 2.09 | 0.05 0.02 0.02 | 0.03 0.00", "Ge2 | 2.09 2.09 -0.79 | 0.01 0.01 0.05 | 0.03 0.00", "Ge3 | 2.09 -0.79 2.09 | 0.02 0.05 0.02 | 0.03 0.00", "Ge4 | -2.21 -2.21 0.77 | 0.00 0.00 -0.07 | 0.03 0.00", "Ge5 | -2.21 0.77 -2.21 | 0.00 -0.07 0.00 | 0.03 0.00", "Ge6 | 0.77 -2.21 -2.21 | -0.07 0.00 0.00 | 0.03 0.00", "Ge7 | 3.50 0.64 3.50 | 0.02 0.00 0.02 | 0.03 0.00", "Ge8 | 3.50 3.50 0.64 | 0.02 0.02 0.00 | 0.03 0.00", "Ge9 | 0.64 3.50 3.50 | 0.00 0.02 0.02 | 0.03 0.00", "Ge10 | -3.58 -0.71 -3.58 | -0.02 -0.01 -0.02 | 0.03 0.00", "Ge11 | -0.71 -3.58 -3.58 | 0.00 -0.02 -0.02 | 0.03 0.00"]}, "curves_in_HSE06": {"columns": "x | Q in u½Å | the cell's energy in eV above its own minimum, of Al_Ge–In_Ge(-1) | of Al_Ge–In_Ge(-2). Brackets mark a point that the curve leaves out, as one charge's electrons are changing their state there or before it, and a dash one that wasn't obtained.", "points": ["-4.77 | -11.15 | 2.418 | –", "-3.38 | -7.91 | 1.376 | –", "-2.16 | -5.05 | 0.586 | (1.315)", "-1.01 | -2.37 | 0.134 | 0.608", "0.00 | 0.00 | 0.000 | 0.163", "0.25 | 0.58 | 0.008 | 0.093", "0.50 | 1.17 | 0.034 | 0.042", "0.75 | 1.75 | 0.077 | 0.011", "1.00 | 2.34 | 0.138 | 0.000", "1.89 | 4.43 | (0.431) | 0.159", "2.71 | 6.34 | (0.919) | 0.634", "3.47 | 8.11 | – | 1.437", "4.20 | 9.82 | – | 2.643"]}, "host_crystal": {"primitive_cell_Å": ["0.0000 2.8289 -2.8289", "-2.8285 -2.8288 0.0000", "0.0000 2.8289 2.8289"], "supercell_matrix": [[3, 6, 3], [3, 0, 3], [3, 0, -3]], "nearest_image_Å": 17, "means_over_directions_in_HSE06": {"optical_permittivity": 15.36, "static_permittivity": 15.4}, "masses_of_one_band_and_valley_in_HSE06": {"electron": {"density_of_states": 0.21, "harmonic_mean": 0.12}, "hole": {"density_of_states": 0.39, "harmonic_mean": 0.077}}}, "notes_on_the_results": {"notes_with_values_in_HSE06_unless_they_name_another_method": ["In the search for starts this pair at -1 and -2 lay above its separated parts at every Fermi level, so there it isn't bound, and would last only while they can't move.", "In DD-r²SCAN the range of the hole's barrier includes an extension from a point at which two orbitals seem to mix, which tends to be too high.", "In DD-r²SCAN the curves leave out one or more points at or between the minima, from where the energy or slope breaks from their trend, so barriers beyond that are less sure."]}, "run_times": ["HSE06 relaxation and search for lower electronic states in our DFT code, 3 runs (216 atoms): 34 to 41 s each on one H100.", "HSE06 in our DFT code: both charges' relaxations, the points of both curves, and the searches for lower electronic states (216 atoms): 347 s on one H100.", "HSE06 relaxation of the perfect supercell, and band edges in the primitive cell, in our DFT code (216 atoms): 15 s on one H100.", "HSE06 electron–phonon couplings with the band edges in our DFT code (216 atoms): 257 s on one H100.", "DD-r²SCAN in our DFT code: both charges' relaxations, the points of both curves, and the searches for lower electronic states (216 atoms): 547 s on one H100.", "DD-r²SCAN relaxation of the perfect supercell, and band edges in the primitive cell, in our DFT code (216 atoms): 21 s on one H200.", "HISS in our DFT code: both charges' relaxations, the points of both curves, and the searches for lower electronic states (216 atoms): 363 s on one H100.", "HISS relaxation of the perfect supercell, and band edges in the primitive cell, in our DFT code (216 atoms): 36 s on one H200.", "r²SCAN in our DFT code: both charges' relaxations, the points of both curves, and the searches for lower electronic states (216 atoms): 3,622 s on 32 vCPUs (AMD EPYC 9755).", "r²SCAN relaxation of the perfect supercell, and band edges in the primitive cell, in our DFT code (216 atoms): 46 s on 32 vCPUs (AMD EPYC)."]}